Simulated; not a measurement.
{"formula": "BaCa2Si3O9", "space_group": "P-1", "property": "spin–orbit splittings at the band edges", "method": {"name": "r²SCAN with spin–orbit coupling", "program": "dft", "known_error": "In our tests on 11 semiconductors with no atom heavier than tellurium, r²SCAN's split-off energies were typically 5% under the measured ones (in Carrier and Wei, arXiv:cond-mat/0403409), while its gaps are usually too narrow, and its spin splittings have had only one test against measurement (Sakano et al., arXiv:1205.3005)."}, "notes": ["The bands, and so the gap, were made self-consistent with spin–orbit coupling, with no atom moved.", "The crystal has an inversion, which with time reversal keeps every level twofold, so no band's spins are split.", "Coordinates of k are in the reciprocal axes of the conventional cell.", "The remaining notes are on the crystal's structure and ground state.", "The gap in r²SCAN is typically 20 to 30% too narrow, by our tests."], "values": {"r²SCAN_gap_without_the_coupling_eV": 5.49, "r²SCAN_gap_with_the_coupling_eV": 5.49, "valence_top_at": "near k = (−0.17, 0.21, 0.04)", "conduction_bottom_at": "Γ", "valence_spin_splitting_meV": 0, "valence_spin_splitting_coefficient_α_eV_Å": 0, "conduction_spin_splitting_meV": 0, "conduction_spin_splitting_coefficient_α_eV_Å": 0}, "structure": {"cell": {"a": 6.693, "b": 6.759, "c": 9.622, "alpha": 88.28, "beta": 69.79, "gamma": 77.73}, "sites": [["Ba", "2i", 0.1691, 0.4515, 0.1514], ["Ca", "2i", 0.2261, 0.9379, 0.8277], ["Ca", "2i", 0.2749, 0.2208, 0.4891], ["Si", "2i", 0.2306, 0.7351, 0.4809], ["Si", "2i", 0.2917, 0.9413, 0.1951], ["Si", "2i", 0.3766, 0.4036, 0.7764], ["O", "2i", 0.0385, 0.6407, 0.5866], ["O", "2i", 0.138, 0.8618, 0.3548], ["O", "2i", 0.1534, 0.0087, 0.0892], ["O", "2i", 0.2275, 0.601, 0.8755], ["O", "2i", 0.2337, 0.2669, 0.7366], ["O", "2i", 0.337, 0.8729, 0.5557], ["O", "2i", 0.4001, 0.1134, 0.2328], ["O", "2i", 0.4252, 0.5454, 0.3722], ["O", "2i", 0.4826, 0.7298, 0.1242]], "relaxed_in": "r²SCAN", "starting_structure": "a measured one from the Crystallography Open Database"}, "ground_state": {"method": "r²SCAN", "program": "dft", "energy_above_hull_meV_per_atom": 0, "magnetic_order": "none"}, "notes_on_the_results": {"notes": ["Without the coupling, neither edge is a threefold level that lies clear of the other bands, so no split-off energy is given."]}, "run_times": {"this_property": ["r²SCAN+SOC single point with band energies (30 atoms, 24 k-points, with a search for the band edges over many further k-points): 76 s on 16 vCPUs (Intel Xeon)."]}}